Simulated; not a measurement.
{"formula": "CdSnAsP", "space_group": "Cc", "property": "Seebeck coefficient against doping and temperature", "of": {"carriers": "electrons"}, "method": {"name": "Boltzmann equation at a constant relaxation time, on r²SCAN's bands with spin–orbit coupling and without rVV10", "program": "The DFT code and BoltzTraP2 26.3.1", "known_error": "In our tests on 18 doped crystals with gaps under 1 eV in r²SCAN, it missed 76 measured coefficients by 24 μV/K in the median, and nine in ten by under 100."}, "notes": ["BoltzTraP2 interpolated the bands from 401 k-points that symmetry leaves distinct, and misses further points near the edges by about 2 meV.", "The undoped values hang on the gap, and the coefficient above all on the assumption that electrons and holes have the same relaxation time. At 300 K they hold only for a perfect crystal, since a real one's defects can outnumber so few carriers.", "Each mass is that of one parabolic band with as many electrons and the same conductivity or Seebeck coefficient. Those are of the electrons alone, and count the undoped crystal's own among them.", "The values without an axis are for grains of all orientations side by side. In so low a symmetry the axes are the conductivity's principal ones, which are found anew at each doping and temperature.", "While one sign of carrier conducts, the coefficient depends on how the relaxation time changes with energy, and not on its length. The second set of values has scattering in proportion to the density of states, which in doped crystals missed measurements by more, nearly always falling short, and sometimes had the wrong sign.", "Doping only moves the Fermi level in the static crystal's bands, which is crude at 10²¹ per cm³. Phonon drag and polarons are left out, and whether the crystal can be so doped or so heated isn't calculated."], "caution": "Some of these results are doubtful; see the notes after them.", "structure": {"cell": {"a": 8.501, "b": 8.502, "c": 7.228, "beta": 125.65}, "sites": [["Cd", "4a", 0, 0.1354, 0], ["Sn", "4a", 0.0113, 0.3777, 0.5008], ["As", "4a", 0.1341, 0.1243, 0.7497], ["P", "4a", 0.1296, 0.3808, 0.2514]], "relaxed_in": "r²SCAN+rVV10", "starting_structure": "a calculated one from the Open Quantum Materials Database"}, "values": {"net_doping_per_cm3": [1e+18, 1e+19, 1e+20, 1e+21], "seebeck_coefficient_microvolt_per_K": {"300 K": [-123, -41, null, null], "600 K": [-206, -82, null, null], "900 K": [-189, -122, null, null]}, "seebeck_coefficient_with_scattering_by_density_of_states_microvolt_per_K": {"300 K": [-69, -5, null, null], "600 K": [-135, -18, null, null], "900 K": [-153, -40, null, null]}, "seebeck_coefficient_by_axis_microvolt_per_K": {"best conducting": {"300 K": [-122, -40, null, null], "600 K": [-203, -80, null, null], "900 K": [-185, -120, null, null]}, "second": {"300 K": [-124, -41, null, null], "600 K": [-207, -83, null, null], "900 K": [-192, -124, null, null]}, "third": {"300 K": [-124, -42, null, null], "600 K": [-207, -83, null, null], "900 K": [-191, -124, null, null]}}, "conductivity_over_relaxation_time_1e18_per_ohm_m_s": {"300 K": [0.49, 3.1, null, null], "600 K": [0.43, 2.9, null, null], "900 K": [0.57, 2.7, null, null]}, "conductivity_over_relaxation_time_by_axis_1e18_per_ohm_m_s": {"best conducting": {"300 K": [0.55, 3.3, null, null], "600 K": [0.47, 3.2, null, null], "900 K": [0.63, 2.9, null, null]}, "second": {"300 K": [0.47, 3.0, null, null], "600 K": [0.41, 2.8, null, null], "900 K": [0.55, 2.6, null, null]}, "third": {"300 K": [0.46, 3.0, null, null], "600 K": [0.4, 2.8, null, null], "900 K": [0.54, 2.6, null, null]}}, "undoped_seebeck_coefficient_microvolt_per_K": {"300 K": -482, "600 K": -244, "900 K": -155}, "undoped_seebeck_coefficient_with_scattering_by_density_of_states_microvolt_per_K": {"300 K": -629, "600 K": -298, "900 K": -187}, "undoped_seebeck_coefficient_by_axis_microvolt_per_K": {"best conducting": {"300 K": -418, "600 K": -233, "900 K": -149}, "second": {"300 K": -530, "600 K": -254, "900 K": -161}, "third": {"300 K": -517, "600 K": -248, "900 K": -156}}, "undoped_conductivity_over_relaxation_time_1e18_per_ohm_m_s": {"300 K": 0.0005, "600 K": 0.064, "900 K": 0.4}, "undoped_conductivity_over_relaxation_time_by_axis_1e18_per_ohm_m_s": {"best conducting": {"300 K": 0.00059, "600 K": 0.072, "900 K": 0.44}, "second": {"300 K": 0.00046, "600 K": 0.06, "900 K": 0.38}, "third": {"300 K": 0.00045, "600 K": 0.059, "900 K": 0.38}}, "undoped_carriers_of_each_sign_per_cm3": {"300 K": 770000000000000.0, "600 K": 1.2e+17, "900 K": 9.8e+17}, "fermi_level_above_the_conduction_band_bottom_eV": {"300 K": [0.07, 0.26, null, null], "600 K": [0.03, 0.25, null, null], "900 K": [0.01, 0.22, null, null]}, "conductivity_mass_in_electron_masses": {"300 K": [0.057, 0.091, null, null], "600 K": [0.067, 0.096, null, null], "900 K": [0.081, 0.1, null, null]}, "seebeck_mass_in_electron_masses": {"300 K": [0.047, 0.064, null, null], "600 K": [0.052, 0.066, null, null], "900 K": [0.059, 0.072, null, null]}, "highest_power_factor_over_relaxation_time_1e10_W_per_m_K2_s": {"300 K": 0.75, "600 K": 2.1, "900 K": 5.4}, "doping_at_that_power_factor_per_cm3": {"300 K": 8e+17, "600 K": 4e+18, "900 K": 5e+19}, "seebeck_coefficient_at_that_power_factor_microvolt_per_K": {"300 K": -134, "600 K": -127, "900 K": -78}, "with_a_coefficient_of_at_least_100_microvolt_per_K": {"highest_power_factor_over_relaxation_time_1e10_W_per_m_K2_s": {"900 K": 4.2}, "doping_at_that_power_factor_per_cm3": {"900 K": 2e+19}, "seebeck_coefficient_at_that_power_factor_microvolt_per_K": {"900 K": -100}}, "gap_of_these_bands_eV": 0.38}, "ground_state": {"method": "r²SCAN+rVV10", "program": "dft", "energy_above_hull_meV_per_atom": 2, "magnetic_order": "none"}, "notes_on_the_results": {"notes": ["The undoped crystal's own electrons and holes change the coefficient by 10 μV/K or more up to 10¹⁸ per cm³ at 900 K, and the second set's often at heavier doping and lower temperature too. Those values hang on the gap, and on giving electrons and holes the same relaxation time. r²SCAN usually makes a gap too narrow. HSE06 gives these bands a gap of 0.74 eV.", "The bands have a gap of 0.38 eV, against a gap of 0.40 eV without spin–orbit coupling.", "Within 0.3 eV of their bottom, the conduction bands have minima at Γ (one valley).", "A null Seebeck coefficient at one doping is where the Fermi level would lie over 0.5 eV beyond the gap, which wasn't calculated.", "The highest power factor is sought among the dopings of 10¹⁷ to 10²¹ per cm³ that give the coefficient the carriers' own sign, and leave the Fermi level within 0.5 eV of the gap. At 900 K it is still rising at one of those limits. At 900 K its coefficient is under 100 μV/K in size, so the carriers' own conduction of heat would leave a poor thermoelectric.", "The remaining notes are on the crystal's structure and ground state.", "In r²SCAN+rVV10, a gap as narrow as this crystal's is often half the real one, or less."]}, "run_times": {"this_property": ["r²SCAN single point, 2 runs (8 atoms): 7 s (48 k-points) and 16 s (180 k-points) on 4 vCPUs (AMD EPYC).", "r²SCAN single point with band energies (8 atoms, 5×5×5 k-mesh, bands at 172 k-points): 17 s on 16 vCPUs (AMD EPYC).", "r²SCAN single point with band energies (8 atoms, 5×5×5 k-mesh, bands at 5 k-points): 12 s on 4 vCPUs (AMD EPYC).", "r²SCAN+SOC single point with band energies, 4 runs (8 atoms, 100 k-points): from 24 s (bands at 29 k-points) to 2.1 min (bands at 198 k-points) on 16 vCPUs (Intel Xeon), summing to 4.5 min.", "BoltzTraP2, band interpolation and Boltzmann transport (8 atoms, 12 bands, 401 irreducible k-points): 20 s on 4 vCPUs (AMD EPYC).", "BoltzTraP2, band interpolation and search for valleys (8 atoms, 12 bands, 401 irreducible k-points): 17 s on 4 vCPUs (AMD EPYC).", "Together these used 81 vCPU-minutes."]}}